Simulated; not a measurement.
{"formula": "C13H9Cl2N5", "space_group": "P-1", "property": "spin–orbit splittings at the band edges", "method": {"name": "r²SCAN with spin–orbit coupling", "program": "dft", "known_error": "In our tests on 11 semiconductors with no atom heavier than tellurium, r²SCAN's split-off energies were typically 5% under the measured ones (in Carrier and Wei, arXiv:cond-mat/0403409), while its gaps are usually too narrow, and its spin splittings have had only one test against measurement (Sakano et al., arXiv:1205.3005)."}, "notes": ["The bands, and so the gap, were made self-consistent with spin–orbit coupling, with no atom moved.", "The crystal has an inversion, which with time reversal keeps every level twofold, so no band's spins are split.", "Coordinates of k are in the reciprocal axes of the conventional cell.", "The remaining notes are on the crystal's structure and ground state.", "In a crystal of molecules, the gap in r²SCAN+rVV10 was typically 35 to 45% narrower than by G₀W₀ in our tests."], "structure": {"cell": {"a": 7.117, "b": 9.721, "c": 9.872, "alpha": 80.91, "beta": 69.21, "gamma": 78.13}, "sites": [["C", "2i", 0.0256, 0.3185, 0.122], ["C", "2i", 0.0345, 0.8129, 0.0414], ["C", "2i", 0.0904, 0.2109, 0.0304], ["C", "2i", 0.1228, 0.1188, 0.579], ["C", "2i", 0.1637, 0.5947, 0.8582], ["C", "2i", 0.1861, 0.9836, 0.634], ["C", "2i", 0.2227, 0.7274, 0.0227], ["C", "2i", 0.2212, 0.2291, 0.5765], ["C", "2i", 0.2864, 0.6192, 0.9323], ["C", "2i", 0.3447, 0.9576, 0.6905], ["C", "2i", 0.3801, 0.2039, 0.6325], ["C", "2i", 0.4177, 0.438, 0.6907], ["C", "2i", 0.4388, 0.0685, 0.6922], ["H", "2i", 0.016, 0.1025, 0.888], ["H", "2i", -0.0033, 0.1399, 0.5379], ["H", "2i", 0.1129, 0.8964, 0.6338], ["H", "2i", 0.111, 0.4492, 0.7499], ["H", "2i", 0.1771, 0.334, 0.5296], ["H", "2i", 0.2386, 0.1465, 0.0161], ["H", "2i", 0.3205, 0.7444, 0.0792], ["H", "2i", 0.394, 0.8526, 0.7344], ["H", "2i", 0.4327, 0.5528, 0.9172], ["N", "2i", 0.2223, 0.4824, 0.7715], ["N", "2i", 0.2634, 0.5788, 0.4262], ["N", "2i", 0.3125, 0.6911, 0.4477], ["N", "2i", 0.4248, 0.4952, 0.3416], ["N", "2i", 0.4842, 0.3148, 0.6279], ["Cl", "2i", 0.1808, 0.3491, 0.2116], ["Cl", "2i", 0.3744, 0.9619, 0.2276]], "relaxed_in": "r²SCAN+rVV10", "starting_structure": "a measured one from the Crystallography Open Database"}, "values": {"r²SCAN_gap_without_the_coupling_eV": 3.34, "r²SCAN_gap_with_the_coupling_eV": 3.34, "valence_top_at": "Γ", "conduction_bottom_at": "zone-boundary point k = (0.5, 0, 0)", "valence_spin_splitting_meV": 0, "valence_spin_splitting_coefficient_α_eV_Å": 0, "conduction_spin_splitting_meV": 0, "conduction_spin_splitting_coefficient_α_eV_Å": 0}, "ground_state": {"method": "r²SCAN+rVV10", "program": "dft", "energy_above_hull_meV_per_atom": 361, "magnetic_order": "none"}, "notes_on_the_results": {"notes": ["Without the coupling, neither edge is a threefold level that lies clear of the other bands, so no split-off energy is given.", "The remaining notes are on the crystal's structure and ground state.", "Its volume ends 7% smaller than in the measured structure from which it began. The calculation leaves out thermal and zero-point expansion."]}, "run_times": {"this_property": ["r²SCAN single point, 2 runs (58 atoms): 12 s (18 k-points) and 14 s (72 k-points) on 16 vCPUs.", "r²SCAN single point with band energies, 2 runs (58 atoms, 18 k-points): 12 s (bands at 51 k-points) and 38 s (bands at 77 k-points) on 16 vCPUs.", "r²SCAN+SOC single point with band energies (58 atoms, 18 k-points, with a search for the band edges over many further k-points): 17 s on 16 vCPUs (AMD EPYC).", "Together these used 25 vCPU-minutes."]}}